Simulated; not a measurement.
{"material": "amorphous SiO₂/largely crystalline HfO₂ with an oxide layer of 50% Ge and 50% V, at 3.6×10¹⁴ cations/cm²", "family": "thinner and thicker dipole layers between amorphous silica and largely crystalline hafnia", "design": {"dopant": "V", "codopant": "Ge", "share": 50, "cations": 4}, "added_cations_1e14_per_cm2": {"Ge": 1.81, "V": 1.81}, "method": "Learned potentials made this structure. NEP89 quenched the two films, and PET-MAD relaxed them, and then, with every mass set to 25 u, melted the middle of the stack at 5000 K, held it at 3200 K for 4.5 ps, cooled it to 1400 K in 9 ps and then to 100 K, and relaxed it. r²SCAN at 500 eV (PAW, Γ point, dipole correction) then relaxed it for up to 12 steps, towards 0.12 eV/Å. Atoms tagged 0 stayed where the potentials put them, and those tagged 2 moved as one body. The undoped stacks' and crystalline oxides' values were calculated beforehand in the DFT code, with the same PAW files. A threshold shift is the vacuum step of a blank, which is the same stack with a layer of HfO₂, less this stack's. The blank's layer has as many cations as this one. What HSE06 adds to the blank is taken from a blank with eight. No cell was tested for whether bonds still join the silica to the hafnia.", "check_against_measurements": "At this dose the method failed its check. With La, Al and Y, mean shifts from the blank were 0.165 V off, where predicting no shift gives 0.166, though the three came out in the measured order. From the stack with no layer, which wasn't the check's zero, they were 0.05 V off. The measured values were interpolated or scaled from other doses, and the other elements and quantities are unchecked at this one. No measured shift was compared for Ge. No measured shift was compared for V.", "limits": "There is no silicon channel, gate metal or fixed charge, and the layer was put at the interface by hand. The potentials have no explicit long-range electrostatics. PET-MAD's energies favour large dipoles more than r²SCAN's do, so it probably exaggerates differences between layers. The slab's free faces can set its gap. The melt's height is fixed by an assumed volume for each oxide, which the added thickness mostly repeats.", "note": "This is one small glass. Its step scatters from glass to glass by 0.6 to 1.2 V, depending on the layer, so only the mean of many is a prediction. A state's shares are as the DFT code divides it among the atoms, and another division would give other shares.", "zero_of_the_shifts": "The blank only adds HfO₂ to HfO₂, which should shift nothing, yet its vacuum step lies 0.21 ± 0.05 V from that of the stack with no layer, for an unknown cause. So the zero of these shifts is unsure by about that much, and those from the blank were mostly more negative than the measured ones. This layer's mean shift is negative from the blank and positive from the stack with no layer, so the calculation doesn't show which way it moves a threshold.", "threshold_shift_of_all_cells_V": {"mean": -0.14, "standard_error": 0.072, "cells": 121, "mean_from_the_stack_with_no_layer": 0.063}, "r2SCAN": {"vacuum_step_hafnia_less_silica_eV": -0.965, "slab_gap_eV": 2.546, "highest_filled_state_shares": {"Si": 0.0, "O": 0.95, "Hf": 0.05, "V": 0.0, "Ge": 0.0}, "lowest_empty_state_shares": {"Si": 0.0, "O": 0.25, "Hf": 0.04, "V": 0.71, "Ge": 0.0}, "threshold_shift_V": 0.034, "largest_force_left_eV_per_angstrom": 0.067, "dopants": {"Ge": {"effective_coordination_number": 3.98, "oxygen_bond_angstrom": 1.764, "share_of_its_oxygens_on_Si": 0.14, "share_of_its_oxygens_on_Hf": 0.71}, "V": {"effective_coordination_number": 3.81, "oxygen_bond_angstrom": 1.73, "share_of_its_oxygens_on_Si": 0.0, "share_of_its_oxygens_on_Hf": 0.88}}, "Si_O_Si_bridges": 47, "oxygens_on_one_Si": 2, "O_O_bonds": 0}, "structure_from_the_learned_potentials": {"cell_angstrom": [10.5, 10.5, 28.0], "elements": "Si O Si O O Si Si O Si O O O O Si O Si O O O O Si O Si O O Si Si Si O O O O Si O O Si O O O Si O O O Si O Si O O O O O O O Si Si O O O O O O O Si Si Si O Si O O Si O O O Hf O O O Hf Hf O Hf O O O O O O O O O O Hf O O O Hf O O O Hf O O O O O Hf O O O Hf O Hf O Hf Hf O Hf O O O O O Hf Hf O Hf Hf O O O Hf O Hf Hf O O Hf O O O Hf O Hf Hf O O O V O O O Ge V O O Ge O", "tags": "0000110001101111111110100001111010101101010011010100110011100000000011001221112122121221222111111121221122212212212212111222111122122112212221111111111111111", "positions_angstrom": [[4.75, 7.036, 8.591], [2.42, 5.132, 5.845], [0.911, 1.338, 6.11], [9.968, 1.146, 5.341], [8.182, 0.799, 11.972], [7.299, 5.608, 9.24], [4.015, 5.354, 6.223], [6.361, 6.863, 8.801], [9.177, 10.267, 5.774], [0.038, 7.974, 10.134], [5.549, 0.483, 11.778], [8.077, 5.046, 7.944], [0.643, 2.876, 14.592], [3.941, 0.704, 11.923], [6.701, 2.886, 11.966], [10.372, 8.269, 11.743], [3.056, 4.546, 10.192], [9.066, 7.399, 12.235], [4.494, 0.271, 9.126], [2.159, 8.96, 9.023], [1.707, 4.713, 9.318], [4.184, 5.686, 7.832], [3.587, 9.435, 9.67], [8.884, 2.545, 8.056], [4.571, 6.675, 5.435], [6.017, 2.934, 6.198], [1.333, 4.062, 6.439], [6.809, 1.388, 11.405], [9.723, 8.13, 15.13], [6.287, 4.628, 10.077], [3.18, 10.02, 11.138], [9.097, 10.41, 7.414], [0.363, 3.696, 11.804], [2.568, 8.235, 5.454], [3.519, 2.201, 11.39], [8.727, 3.839, 7.083], [10.249, 9.864, 11.903], [6.895, 1.38, 9.775], [7.56, 3.459, 5.993], [8.662, 5.879, 11.865], [10.188, 4.301, 6.445], [7.199, 5.426, 12.44], [1.618, 2.688, 5.604], [0.97, 7.788, 8.807], [1.449, 6.251, 8.916], [9.698, 0.787, 11.432], [4.386, 8.223, 7.531], [10.465, 2.133, 11.95], [6.209, 0.022, 7.45], [9.754, 0.774, 9.829], [0.701, 8.116, 7.272], [10.209, 9.089, 5.254], [0.532, 4.05, 10.227], [3.32, 3.788, 11.592], [6.171, 10.5, 5.82], [0.667, 1.459, 7.71], [8.525, 5.907, 10.25], [4.649, 4.473, 12.208], [4.292, 7.917, 9.901], [5.818, 1.536, 5.358], [7.659, 10.104, 5.244], [1.819, 3.884, 7.96], [4.148, 8.184, 5.908], [5.887, 1.155, 8.56], [1.2, 8.951, 5.968], [4.926, 4.071, 5.805], [9.696, 1.158, 8.3], [5.078, 9.391, 5.319], [9.794, 4.785, 12.37], [6.192, 4.38, 11.692], [1.77, 10.483, 5.98], [5.759, 2.565, 7.769], [4.265, 9.405, 17.965], [4.237, 2.489, 22.332], [0.237, 9.493, 20.743], [3.732, 1.761, 18.214], [0.888, 10.222, 14.27], [0.884, 6.102, 18.503], [6.903, 7.739, 21.229], [1.628, 7.785, 19.084], [4.24, 5.988, 22.331], [3.094, 0.74, 22.754], [8.892, 0.997, 15.673], [5.536, 7.738, 22.701], [1.095, 2.164, 17.192], [0.239, 5.991, 20.743], [5.488, 9.492, 20.745], [9.783, 7.15, 18.085], [0.284, 4.239, 22.698], [8.013, 2.489, 20.94], [8.016, 5.989, 20.938], [10.335, 2.311, 18.747], [4.614, 8.496, 14.878], [6.286, 10.457, 16.453], [9.214, 0.743, 18.819], [2.709, 3.463, 17.579], [7.186, 5.832, 16.896], [4.397, 6.614, 16.977], [8.344, 4.239, 22.751], [8.621, 7.385, 16.532], [5.485, 2.49, 20.745], [3.096, 7.74, 22.753], [6.242, 1.275, 14.406], [1.592, 5.188, 16.78], [0.234, 2.488, 20.74], [9.489, 2.488, 22.328], [3.093, 4.24, 22.756], [3.64, 0.579, 13.47], [5.535, 4.238, 22.701], [9.492, 9.488, 22.332], [6.514, 0.815, 19.144], [9.488, 5.988, 22.328], [0.287, 0.74, 22.7], [5.654, 5.897, 18.396], [1.652, 4.239, 21.227], [2.766, 9.49, 20.941], [2.648, 10.498, 17.822], [5.488, 5.989, 20.744], [1.354, 4.135, 19.108], [6.482, 7.634, 19.061], [0.67, 9.957, 17.105], [8.346, 0.741, 22.756], [4.239, 9.49, 22.33], [6.902, 0.739, 21.23], [2.947, 0.476, 15.962], [10.059, 9.491, 18.629], [6.181, 9.532, 18.367], [9.446, 5.522, 15.774], [2.763, 2.49, 20.942], [2.766, 5.988, 20.941], [0.418, 1.149, 15.486], [5.536, 0.741, 22.702], [1.652, 0.739, 21.226], [1.871, 4.464, 14.851], [4.288, 4.31, 18.467], [8.014, 9.49, 20.947], [1.654, 7.739, 21.227], [1.336, 0.7, 19.228], [8.345, 7.736, 22.755], [0.286, 7.741, 22.699], [6.902, 4.239, 21.227], [6.504, 2.517, 16.922], [4.592, 10.444, 15.047], [5.567, 2.599, 18.677], [2.0, 7.948, 15.706], [8.21, 9.045, 17.633], [9.192, 3.649, 17.734], [7.192, 1.398, 15.765], [3.211, 3.404, 15.681], [1.897, 4.01, 12.489], [6.716, 4.254, 19.121], [3.618, 7.18, 15.495], [8.349, 4.411, 16.401], [3.159, 5.932, 14.375], [0.998, 7.823, 12.855], [0.829, 8.514, 14.506], [7.981, 3.405, 15.169]]}, "structure_after_r2SCAN": {"cell_angstrom": [10.5, 10.5, 28.0], "elements": "Si O Si O O Si Si O Si O O O O Si O Si O O O O Si O Si O O Si Si Si O O O O Si O O Si O O O Si O O O Si O Si O O O O O O O Si Si O O O O O O O Si Si Si O Si O O Si O O O Hf O O O Hf Hf O Hf O O O O O O O O O O Hf O O O Hf O O O Hf O O O O O Hf O O O Hf O Hf O Hf Hf O Hf O O O O O Hf Hf O Hf Hf O O O Hf O Hf Hf O O Hf O O O Hf O Hf Hf O O O V O O O Ge V O O Ge O", "tags": "0000110001101111111110100001111010101101010011010100110011100000000011001221112122121221222111111121221122212212212212111222111122122112212221111111111111111", "positions_angstrom": [[4.75, 7.036, 8.591], [2.42, 5.132, 5.845], [0.911, 1.338, 6.11], [9.968, 1.146, 5.341], [8.168, 0.831, 11.985], [7.293, 5.605, 9.238], [4.015, 5.354, 6.223], [6.361, 6.863, 8.801], [9.177, 10.267, 5.774], [0.075, 7.961, 10.167], [5.529, 0.531, 11.846], [8.077, 5.046, 7.944], [0.488, 3.046, 14.691], [3.916, 0.733, 11.966], [6.694, 2.921, 11.968], [10.358, 8.302, 11.765], [3.044, 4.559, 10.21], [9.031, 7.438, 12.217], [4.494, 0.269, 9.124], [2.158, 8.966, 9.028], [1.704, 4.716, 9.321], [4.184, 5.686, 7.832], [3.586, 9.444, 9.686], [8.884, 2.545, 8.056], [4.571, 6.675, 5.435], [6.017, 2.934, 6.198], [1.333, 4.062, 6.439], [6.788, 1.414, 11.426], [9.565, 8.173, 15.228], [6.27, 4.646, 10.085], [3.193, 10.041, 11.152], [9.097, 10.41, 7.414], [0.355, 3.734, 11.823], [2.568, 8.235, 5.454], [3.503, 2.228, 11.413], [8.727, 3.839, 7.083], [10.244, 9.898, 11.874], [6.866, 1.385, 9.795], [7.56, 3.459, 5.993], [8.641, 5.914, 11.86], [10.188, 4.301, 6.445], [7.177, 5.468, 12.437], [1.618, 2.688, 5.604], [0.97, 7.788, 8.807], [1.45, 6.25, 8.896], [9.683, 0.825, 11.44], [4.386, 8.223, 7.531], [10.448, 2.172, 11.962], [6.209, 0.022, 7.45], [9.734, 0.814, 9.836], [0.701, 8.116, 7.272], [10.209, 9.089, 5.254], [0.526, 4.076, 10.24], [3.295, 3.813, 11.624], [6.171, 10.5, 5.82], [0.667, 1.459, 7.71], [8.515, 5.912, 10.246], [4.631, 4.501, 12.229], [4.284, 7.915, 9.9], [5.818, 1.536, 5.358], [7.659, 10.104, 5.244], [1.819, 3.884, 7.96], [4.148, 8.184, 5.908], [5.887, 1.155, 8.56], [1.2, 8.951, 5.968], [4.926, 4.071, 5.805], [9.696, 1.158, 8.3], [5.078, 9.391, 5.319], [9.783, 4.834, 12.37], [6.171, 4.41, 11.703], [1.77, 10.483, 5.98], [5.759, 2.565, 7.769], [4.026, 9.612, 17.99], [3.931, 2.582, 22.481], [-0.069, 9.586, 20.893], [3.482, 1.916, 18.32], [0.577, 10.346, 14.343], [0.572, 6.197, 18.641], [6.597, 7.832, 21.378], [1.308, 7.874, 19.228], [3.934, 6.081, 22.48], [2.788, 0.833, 22.903], [8.69, 1.187, 15.788], [5.23, 7.831, 22.851], [0.888, 2.252, 17.335], [-0.067, 6.084, 20.892], [5.181, 9.585, 20.894], [9.52, 7.31, 18.195], [-0.022, 4.332, 22.848], [7.707, 2.582, 21.089], [7.709, 6.083, 21.088], [10.091, 2.378, 18.886], [4.466, 8.67, 15.023], [6.069, 10.663, 16.579], [8.97, 0.82, 18.943], [2.458, 3.624, 17.73], [6.95, 5.949, 17.052], [4.202, 6.788, 17.1], [8.037, 4.333, 22.9], [8.38, 7.501, 16.614], [5.178, 2.584, 20.894], [2.789, 7.834, 22.902], [6.019, 1.489, 14.544], [1.356, 5.33, 16.911], [-0.072, 2.582, 20.89], [9.183, 2.582, 22.477], [2.787, 4.333, 22.905], [3.556, 0.617, 13.503], [5.229, 4.332, 22.85], [9.185, 9.582, 22.481], [6.234, 0.92, 19.283], [9.182, 6.082, 22.478], [-0.019, 0.834, 22.85], [5.41, 6.026, 18.536], [1.346, 4.333, 21.377], [2.459, 9.584, 21.09], [2.388, 10.686, 17.884], [5.181, 6.082, 20.893], [1.079, 4.234, 19.248], [6.199, 7.766, 19.209], [0.429, 10.079, 17.2], [8.039, 0.835, 22.905], [3.933, 9.583, 22.479], [6.596, 0.833, 21.379], [2.663, 0.66, 16.0], [9.846, 9.579, 18.737], [5.945, 9.662, 18.456], [9.215, 5.627, 15.995], [2.456, 2.584, 21.092], [2.46, 6.082, 21.091], [0.242, 1.311, 15.568], [5.229, 0.834, 22.852], [1.346, 0.832, 21.376], [1.717, 4.634, 14.981], [4.04, 4.447, 18.607], [7.708, 9.583, 21.097], [1.348, 7.833, 21.376], [1.074, 0.76, 19.36], [8.039, 7.83, 22.904], [-0.02, 7.834, 22.849], [6.595, 4.333, 21.376], [6.352, 2.703, 17.108], [4.38, 10.62, 15.195], [5.317, 2.716, 18.823], [1.843, 8.145, 15.79], [7.942, 9.149, 17.708], [8.974, 3.758, 17.906], [6.994, 1.599, 15.891], [3.024, 3.578, 15.844], [1.875, 4.04, 12.515], [6.451, 4.368, 19.274], [3.45, 7.356, 15.608], [8.098, 4.512, 16.589], [3.006, 6.09, 14.496], [0.909, 7.907, 12.966], [0.642, 8.638, 14.592], [7.752, 3.55, 15.308]]}, "run_times": ["melt and quench of 2 cells with the learned potential PET-MAD, 64 runs (157 atoms): 1,964 to 4,456 s each on 4 vCPUs (AMD EPYC, Intel Xeon).", "r²SCAN relaxation, 128 runs (157 atoms): 90 to 927 s each on 16 vCPUs (AMD EPYC, Intel Xeon).", "HSE06 single point, 4 runs (157 atoms): 409 to 701 s each on 16 vCPUs (AMD EPYC)."]}